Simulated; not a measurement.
{"material": "monolayer antimonene on As(0001)", "family": "contacts to monolayer semiconductors", "design": {"channel": "antimonene", "contact": "As", "face": null}, "system": "monolayer antimonene on As(0001)", "channel": "antimonene", "contact": "As", "contact_structure": "arsenic type", "contact_face": "(0001)", "method": "One unstrained sheet on a slab of the contact, relaxed in r²SCAN+rVV10 by our DFT code, with 0.1 eV of Gaussian smearing, from a structure that the learned potential PET-MAD had chosen and relaxed. The free sheet's HSE06 band edges, with spin–orbit shifts from r²SCAN in VASP, are placed by the electrostatic potential at the sheet's innermost atoms. The values are the cells' weighted mean.", "check_against_measurements": {"summary": "Against published spectra of 18 monolayers on clean conductors (such as those of Bruix et al.), hole barriers were 0.20 eV off (root mean square, and 0.64 at worst), and the change from one channel to another 0.13 eV off, while three monolayer transistors' electron barriers (Xing et al. and Liu et al.) were 0.16 to 0.63 eV under the calculated ones. The change from one contact to another is much less sure: in those spectra it was 0.23 eV off, no better than predicting no change (0.20), and in devices, mostly of thicker flakes that were calculated as one sheet, it was 0.34 eV off against 0.42, a gain that rests on one laboratory's series, with only 5 of 14 large calculated changes measured at half their size or more. One more measured contact gave no result, as its relaxation didn't settle. A later comparison, with one spectrum each of MoSSe, WSSe, PtTe₂, phosphorene, arsenene and PbI₂ (such as that of Sakano et al.), was worse: their hole barriers were 0.38 eV off (0.73 for phosphorene), and a change of channel 0.41 eV, against 0.73 for predicting none. Beyond those, only the dichalcogenides of Mo and W, PtSe₂, InSe and GaSe were compared. The other properties, the metallic compounds and most of the other contacts weren't.", "properties": {"electron barrier": {"bar": "missed, with an error of 0.23 eV in a change of contact in spectra, against 0.20 for predicting no change, though it met the bar in devices and, over all the spectra, for a change of channel", "least_change_taken_as_resolved": "0.45 eV"}, "hole barrier": {"bar": "missed, with an error of 0.23 eV in a change of contact in spectra, against 0.20 for predicting no change, though it met the bar in devices and, over all the spectra, for a change of channel", "least_change_taken_as_resolved": "0.45 eV"}}, "failed": {"a barrier's change between two contacts, against spectra": "an error in a change of 0.23 eV, against a bar of 0.40 and 0.20 for predicting no change, though it beat that against devices"}}, "limits": "This is an ideal, clean and static contact to an undoped sheet, unlike a metal that is evaporated straight onto one. The free sheet's edges are moved rigidly, which leaves out the contact's screening of the gap and the mixing of their states. Barriers read from transistors can be far lower. Only pure Fe, Co and Ni have spin, and no charge density wave is looked for, though a contact's free top layer can relax into one. The sheet can shift one thin slab's work function by up to about 0.3 eV.", "definitions": "The electron barrier is the sheet's conduction edge less the Fermi level, and the hole barrier the Fermi level less its valence edge. The spacing is between the two facing planes of atoms. The work of separation parts the two without letting either relax.", "free_sheet": {"structure": "buckled honeycomb", "lattice_A": [4.071, 4.071], "ionisation_energy_eV": 4.9, "electron_affinity_eV": 3.431}, "values": {"electron_barrier_eV": 0.72, "hole_barrier_eV": 0.75, "work_function_of_slab_underside_eV": 4.36, "vacuum_level_change_on_adding_sheet_eV": -0.2, "rigid_work_of_separation_J_per_m2": 0.235, "spacing_between_outer_planes_A": 3.429}, "cells": [{"contact_thickness": "6 planes", "contact_strains": [-0.0063, -0.0063], "area_A2": 229.6, "weight": 0.5, "values": {"electron_barrier_eV": 0.71, "hole_barrier_eV": 0.759, "work_function_of_slab_underside_eV": 4.345, "vacuum_level_change_on_adding_sheet_eV": -0.194, "rigid_work_of_separation_J_per_m2": 0.235, "spacing_between_outer_planes_A": 3.429}, "largest_force_eV_per_A": 0.004, "structure_from_learned_potential": {"cell_A": [[16.283, 0.0, 0.0], [-8.141, 14.101, 0.0], [0.0, 0.0, 28.913]], "symbols": ["Sb", "Sb", "Sb", "Sb", "Sb", "Sb", "Sb", "Sb", "Sb", "Sb", "Sb", "Sb", "Sb", "Sb", "Sb", "Sb", "Sb", "Sb", "Sb", "Sb", "Sb", "Sb", "Sb", "Sb", "Sb", "Sb", "Sb", "Sb", "Sb", "Sb", "Sb", "Sb", "As", "As", "As", "As", "As", "As", "As", "As", "As", "As", "As", "As", "As", "As", "As", "As", "As", "As", "As", "As", "As", "As", "As", "As", "As", "As", "As", "As", "As", "As", "As", "As", "As", "As", "As", "As", "As", "As", "As", "As", "As", "As", "As", "As", "As", "As", "As", "As", "As", "As", "As", "As", "As", "As", "As", "As", "As", "As", "As", "As", "As", "As", "As", "As", "As", "As", "As", "As", "As", "As", "As", "As", "As", "As", "As", "As", "As", "As", "As", "As", "As", "As", "As", "As", "As", "As", "As", "As", "As", "As", "As", "As", "As", "As", "As", "As", "As", "As", "As", "As", "As", "As", "As", "As", "As", "As", "As", "As", "As", "As", "As", "As", "As", "As"], "positions_A": [[8.254, 13.798, 20.277], [10.309, 15.066, 21.835], [6.192, 17.406, 20.195], [8.24, 18.54, 21.859], [4.191, 20.872, 20.161], [6.2, 22.051, 21.838], [2.118, 24.458, 20.151], [4.154, 25.608, 21.811], [12.355, 13.886, 20.202], [14.365, 15.024, 21.9], [10.21, 17.376, 20.132], [12.318, 18.547, 21.689], [8.244, 20.877, 20.195], [10.302, 22.061, 21.808], [6.189, 24.399, 20.192], [8.206, 25.633, 21.825], [16.311, 13.859, 20.143], [18.42, 15.015, 21.713], [14.374, 17.282, 20.13], [16.375, 18.53, 21.774], [12.346, 20.954, 20.123], [14.294, 22.074, 21.913], [10.291, 24.467, 20.234], [12.333, 25.645, 21.87], [20.471, 13.81, 20.11], [22.437, 15.029, 21.808], [18.483, 17.432, 20.161], [20.47, 18.574, 21.881], [16.297, 20.938, 20.208], [18.425, 22.087, 21.764], [14.349, 24.407, 20.245], [16.401, 25.537, 21.905], [-4.734, 12.605, 16.842], [-4.279, 8.902, 16.857], [-1.25, 11.153, 16.786], [1.72, 13.336, 16.838], [-0.887, 7.448, 16.792], [2.128, 9.598, 16.766], [5.15, 11.866, 16.848], [-0.413, 3.709, 16.82], [2.554, 5.93, 16.835], [5.587, 8.163, 16.82], [8.542, 10.385, 16.839], [-0.008, 0.024, 16.758], [3.019, 2.193, 16.804], [6.007, 4.491, 16.78], [9.036, 6.651, 16.758], [6.423, 0.745, 16.823], [9.374, 2.957, 16.755], [12.416, 5.168, 16.816], [12.854, 1.503, 16.838], [0.875, 2.001, 15.465], [-6.862, 12.35, 15.504], [4.291, 0.461, 15.504], [7.239, 2.717, 15.46], [-3.433, 10.88, 15.533], [-0.409, 13.136, 15.493], [10.717, 1.214, 15.514], [-3.031, 7.172, 15.508], [-0.014, 9.402, 15.439], [3.014, 11.618, 15.521], [5.966, 13.856, 15.502], [13.723, 3.459, 15.507], [0.42, 5.699, 15.512], [3.445, 7.879, 15.491], [6.42, 10.148, 15.508], [3.843, 4.208, 15.509], [6.869, 6.457, 15.464], [9.873, 8.682, 15.514], [10.302, 4.919, 15.444], [2.142, 0.247, 12.664], [-5.57, 10.638, 12.664], [-2.571, 12.864, 12.664], [8.57, 0.99, 12.664], [-2.142, 9.153, 12.664], [0.857, 11.38, 12.664], [3.856, 13.606, 12.664], [-1.714, 5.442, 12.664], [1.286, 7.669, 12.664], [4.285, 9.896, 12.664], [7.284, 12.122, 12.664], [14.997, 1.732, 12.664], [1.714, 3.958, 12.664], [4.713, 6.185, 12.664], [7.713, 8.411, 12.664], [5.142, 2.474, 12.664], [8.141, 4.7, 12.664], [11.141, 6.927, 12.664], [11.569, 3.216, 12.664], [-0.428, 3.711, 11.354], [16.282, 0.0, 11.354], [2.999, 2.226, 11.354], [5.999, 4.453, 11.354], [-4.713, 12.617, 11.354], [6.427, 0.742, 11.354], [9.427, 2.969, 11.354], [-4.285, 8.906, 11.354], [-1.286, 11.132, 11.354], [1.714, 13.359, 11.354], [12.855, 1.484, 11.354], [12.426, 5.195, 11.354], [-0.857, 7.422, 11.354], [2.142, 9.648, 11.354], [5.142, 11.875, 11.354], [2.571, 5.937, 11.354], [5.57, 8.164, 11.354], [8.57, 10.39, 11.354], [8.998, 6.68, 11.354], [0.857, 1.979, 8.316], [-6.856, 12.369, 8.316], [4.285, 0.495, 8.316], [7.284, 2.721, 8.316], [-3.428, 10.885, 8.316], [-0.428, 13.112, 8.316], [10.712, 1.237, 8.316], [-2.999, 7.174, 8.316], [0.0, 9.401, 8.316], [2.999, 11.627, 8.316], [5.999, 13.854, 8.316], [13.712, 3.463, 8.316], [0.428, 5.69, 8.316], [3.428, 7.916, 8.316], [6.427, 10.143, 8.316], [3.856, 4.206, 8.316], [6.856, 6.432, 8.316], [9.855, 8.658, 8.316], [10.284, 4.948, 8.316], [-1.714, 5.442, 7.0], [14.997, 1.732, 7.0], [1.714, 3.958, 7.0], [4.713, 6.185, 7.0], [2.142, 0.247, 7.0], [5.142, 2.474, 7.0], [8.141, 4.7, 7.0], [-5.57, 10.638, 7.0], [-2.571, 12.864, 7.0], [8.57, 0.99, 7.0], [11.569, 3.216, 7.0], [11.141, 6.927, 7.0], [-2.142, 9.153, 7.0], [0.857, 11.38, 7.0], [3.856, 13.606, 7.0], [1.286, 7.669, 7.0], [4.285, 9.896, 7.0], [7.284, 12.122, 7.0], [7.713, 8.411, 7.0]]}, "structure_after_dft": {"cell_A": [[16.283, 0.0, 0.0], [-8.141, 14.101, 0.0], [0.0, 0.0, 28.913]], "symbols": ["Sb", "Sb", "Sb", "Sb", "Sb", "Sb", "Sb", "Sb", "Sb", "Sb", "Sb", "Sb", "Sb", "Sb", "Sb", "Sb", "Sb", "Sb", "Sb", "Sb", "Sb", "Sb", "Sb", "Sb", "Sb", "Sb", "Sb", "Sb", "Sb", "Sb", "Sb", "Sb", "As", "As", "As", "As", "As", "As", "As", "As", "As", "As", "As", "As", "As", "As", "As", "As", "As", "As", "As", "As", "As", "As", "As", "As", "As", "As", "As", "As", "As", "As", "As", "As", "As", "As", "As", "As", "As", "As", "As", "As", "As", "As", "As", "As", "As", "As", "As", "As", "As", "As", "As", "As", "As", "As", "As", "As", "As", "As", "As", "As", "As", "As", "As", "As", "As", "As", "As", "As", "As", "As", "As", "As", "As", "As", "As", "As", "As", "As", "As", "As", "As", "As", "As", "As", "As", "As", "As", "As", "As", "As", "As", "As", "As", "As", "As", "As", "As", "As", "As", "As", "As", "As", "As", "As", "As", "As", "As", "As", "As", "As", "As", "As", "As", "As"], "positions_A": [[8.244, 13.815, 19.872], [10.304, 15.058, 21.411], [6.183, 17.397, 19.808], [8.233, 18.525, 21.45], [4.193, 20.885, 19.79], [6.203, 22.053, 21.453], [2.127, 24.442, 19.742], [4.15, 25.613, 21.382], [12.342, 13.883, 19.784], [14.356, 15.016, 21.46], [10.21, 17.378, 19.741], [12.312, 18.546, 21.288], [8.239, 20.874, 19.828], [10.297, 22.062, 21.412], [6.202, 24.391, 19.817], [8.208, 25.624, 21.439], [16.325, 13.839, 19.76], [18.417, 15.012, 21.316], [14.371, 17.297, 19.744], [16.37, 18.532, 21.375], [12.325, 20.944, 19.734], [14.295, 22.08, 21.463], [10.273, 24.458, 19.852], [12.341, 25.633, 21.431], [20.466, 13.82, 19.721], [22.439, 15.024, 21.403], [18.474, 17.426, 19.785], [20.465, 18.576, 21.473], [16.309, 20.921, 19.81], [18.412, 22.086, 21.36], [14.347, 24.406, 19.806], [16.396, 25.538, 21.449], [-4.725, 12.608, 16.363], [-4.279, 8.903, 16.392], [-1.252, 11.156, 16.343], [1.718, 13.348, 16.381], [-0.882, 7.444, 16.348], [2.137, 9.615, 16.327], [5.143, 11.867, 16.371], [-0.414, 3.717, 16.363], [2.556, 5.94, 16.386], [5.589, 8.172, 16.363], [8.543, 10.4, 16.367], [-0.001, 0.017, 16.312], [3.011, 2.192, 16.359], [6.008, 4.481, 16.352], [9.027, 6.664, 16.329], [6.418, 0.746, 16.366], [9.388, 2.969, 16.336], [12.425, 5.168, 16.361], [12.869, 1.501, 16.38], [0.874, 1.998, 15.033], [-6.861, 12.359, 15.043], [4.289, 0.47, 15.049], [7.251, 2.725, 15.039], [-3.419, 10.878, 15.081], [-0.411, 13.138, 15.052], [10.718, 1.231, 15.087], [-3.025, 7.168, 15.065], [-0.008, 9.405, 15.02], [3.001, 11.62, 15.067], [5.976, 13.858, 15.056], [13.729, 3.46, 15.057], [0.422, 5.706, 15.068], [3.445, 7.888, 15.056], [6.419, 10.149, 15.047], [3.847, 4.205, 15.088], [6.871, 6.45, 15.041], [9.866, 8.678, 15.076], [10.295, 4.924, 15.027], [2.142, 0.247, 12.7], [-5.57, 10.638, 12.7], [-2.571, 12.864, 12.7], [8.57, 0.99, 12.7], [-2.142, 9.153, 12.7], [0.857, 11.38, 12.7], [3.856, 13.606, 12.7], [-1.714, 5.442, 12.7], [1.286, 7.669, 12.7], [4.285, 9.896, 12.7], [7.284, 12.122, 12.7], [14.997, 1.732, 12.7], [1.714, 3.958, 12.7], [4.713, 6.185, 12.7], [7.713, 8.411, 12.7], [5.142, 2.474, 12.7], [8.141, 4.7, 12.7], [11.141, 6.927, 12.7], [11.569, 3.216, 12.7], [-0.428, 3.711, 11.415], [16.282, 0.0, 11.415], [2.999, 2.226, 11.415], [5.999, 4.453, 11.415], [-4.713, 12.617, 11.415], [6.427, 0.742, 11.415], [9.427, 2.969, 11.415], [-4.285, 8.906, 11.415], [-1.286, 11.132, 11.415], [1.714, 13.359, 11.415], [12.855, 1.484, 11.415], [12.426, 5.195, 11.415], [-0.857, 7.422, 11.415], [2.142, 9.648, 11.415], [5.142, 11.875, 11.415], [2.571, 5.937, 11.415], [5.57, 8.164, 11.415], [8.57, 10.39, 11.415], [8.998, 6.68, 11.415], [0.857, 1.979, 9.045], [-6.856, 12.369, 9.045], [4.285, 0.495, 9.045], [7.284, 2.721, 9.045], [-3.428, 10.885, 9.045], [-0.428, 13.112, 9.045], [10.712, 1.237, 9.045], [-2.999, 7.174, 9.045], [0.0, 9.401, 9.045], [2.999, 11.627, 9.045], [5.999, 13.854, 9.045], [13.712, 3.463, 9.045], [0.428, 5.69, 9.045], [3.428, 7.916, 9.045], [6.427, 10.143, 9.045], [3.856, 4.206, 9.045], [6.856, 6.432, 9.045], [9.855, 8.658, 9.045], [10.284, 4.948, 9.045], [-1.714, 5.442, 7.741], [14.997, 1.732, 7.741], [1.714, 3.958, 7.741], [4.713, 6.185, 7.741], [2.142, 0.247, 7.741], [5.142, 2.474, 7.741], [8.141, 4.7, 7.741], [-5.57, 10.638, 7.741], [-2.571, 12.864, 7.741], [8.57, 0.99, 7.741], [11.569, 3.216, 7.741], [11.141, 6.927, 7.741], [-2.142, 9.153, 7.741], [0.857, 11.38, 7.741], [3.856, 13.606, 7.741], [1.286, 7.669, 7.741], [4.285, 9.896, 7.741], [7.284, 12.122, 7.741], [7.713, 8.411, 7.741]]}}, {"contact_thickness": "8 planes", "contact_strains": [-0.0063, -0.0063], "area_A2": 229.6, "weight": 0.5, "values": {"electron_barrier_eV": 0.729, "hole_barrier_eV": 0.74, "work_function_of_slab_underside_eV": 4.376, "vacuum_level_change_on_adding_sheet_eV": -0.206, "rigid_work_of_separation_J_per_m2": 0.235, "spacing_between_outer_planes_A": 3.429}, "largest_force_eV_per_A": 0.007, "structure_from_learned_potential": {"cell_A": [[16.283, 0.0, 0.0], [-8.141, 14.101, 0.0], [0.0, 0.0, 33.197]], "symbols": ["Sb", "Sb", "Sb", "Sb", "Sb", "Sb", "Sb", "Sb", "Sb", "Sb", "Sb", "Sb", "Sb", "Sb", "Sb", "Sb", "Sb", "Sb", "Sb", "Sb", "Sb", "Sb", "Sb", "Sb", "Sb", "Sb", "Sb", "Sb", "Sb", "Sb", "Sb", "Sb", "As", "As", "As", "As", "As", "As", "As", "As", "As", "As", "As", "As", "As", "As", "As", "As", "As", "As", "As", "As", "As", "As", "As", "As", "As", "As", "As", "As", "As", "As", "As", "As", "As", "As", "As", "As", "As", "As", "As", "As", "As", "As", "As", "As", "As", "As", "As", "As", "As", "As", "As", "As", "As", "As", "As", "As", "As", "As", "As", "As", "As", "As", "As", "As", "As", "As", "As", "As", "As", "As", "As", "As", "As", "As", "As", "As", "As", "As", "As", "As", "As", "As", "As", "As", "As", "As", "As", "As", "As", "As", "As", "As", "As", "As", "As", "As", "As", "As", "As", "As", "As", "As", "As", "As", "As", "As", "As", "As", "As", "As", "As", "As", "As", "As", "As", "As", "As", "As", "As", "As", "As", "As", "As", "As", "As", "As", "As", "As", "As", "As", "As", "As", "As", "As", "As", "As", "As", "As", "As", "As", "As", "As", "As", "As", "As", "As", "As", "As", "As", "As", "As", "As"], "positions_A": [[3.966, 10.316, 24.398], [5.9, 11.466, 26.182], [1.947, 13.874, 24.534], [3.976, 15.047, 26.188], [-0.212, 17.36, 24.455], [1.899, 18.504, 26.035], [-2.146, 20.788, 24.444], [-0.138, 22.004, 26.101], [7.927, 10.302, 24.524], [10.043, 11.493, 26.066], [5.971, 13.814, 24.534], [8.036, 14.925, 26.189], [3.937, 17.302, 24.412], [5.944, 18.506, 26.072], [1.95, 20.905, 24.462], [3.953, 22.054, 26.16], [12.103, 10.279, 24.477], [14.116, 11.446, 26.157], [9.999, 13.831, 24.402], [12.069, 14.99, 26.018], [8.03, 17.264, 24.531], [10.071, 18.531, 26.106], [5.97, 20.896, 24.48], [7.987, 22.048, 26.168], [16.122, 10.265, 24.477], [18.204, 11.441, 26.068], [14.13, 13.75, 24.451], [16.112, 15.01, 26.106], [12.129, 17.399, 24.452], [14.111, 18.518, 26.197], [9.969, 20.882, 24.459], [12.084, 22.045, 26.014], [-4.696, 12.606, 21.142], [-4.293, 8.875, 21.098], [-1.302, 11.155, 21.1], [1.694, 13.326, 21.048], [-0.827, 7.425, 21.104], [2.128, 9.636, 21.137], [5.152, 11.886, 21.133], [-0.44, 3.745, 21.048], [2.592, 5.896, 21.064], [5.579, 8.187, 21.121], [8.612, 10.383, 21.045], [-0.016, 0.001, 21.122], [2.975, 2.218, 21.117], [6.002, 4.451, 21.127], [8.955, 6.686, 21.063], [6.455, 0.776, 21.073], [9.446, 2.948, 21.121], [12.427, 5.212, 21.15], [12.867, 1.467, 21.129], [0.846, 1.97, 19.787], [-6.826, 12.402, 19.794], [4.278, 0.488, 19.815], [7.309, 2.755, 19.783], [-3.442, 10.878, 19.802], [-0.45, 13.114, 19.739], [10.733, 1.232, 19.793], [-2.982, 7.158, 19.805], [0.003, 9.418, 19.801], [3.018, 11.588, 19.795], [5.999, 13.85, 19.796], [13.673, 3.472, 19.8], [0.442, 5.712, 19.738], [3.434, 7.928, 19.811], [6.425, 10.159, 19.794], [3.88, 4.167, 19.78], [6.813, 6.434, 19.781], [9.871, 8.639, 19.731], [10.298, 4.94, 19.817], [2.142, 0.247, 16.917], [-5.57, 10.638, 16.917], [-2.571, 12.864, 16.917], [8.57, 0.99, 16.917], [-2.142, 9.153, 16.917], [0.857, 11.38, 16.917], [3.856, 13.606, 16.917], [-1.714, 5.442, 16.917], [1.286, 7.669, 16.917], [4.285, 9.896, 16.917], [7.284, 12.122, 16.917], [14.997, 1.732, 16.917], [1.714, 3.958, 16.917], [4.713, 6.185, 16.917], [7.713, 8.411, 16.917], [5.142, 2.474, 16.917], [8.141, 4.7, 16.917], [11.141, 6.927, 16.917], [11.569, 3.216, 16.917], [-0.428, 3.711, 15.606], [16.282, 0.0, 15.606], [2.999, 2.226, 15.606], [5.999, 4.453, 15.606], [-4.713, 12.617, 15.606], [6.427, 0.742, 15.606], [9.427, 2.969, 15.606], [-4.285, 8.906, 15.606], [-1.286, 11.132, 15.606], [1.714, 13.359, 15.606], [12.855, 1.484, 15.606], [12.426, 5.195, 15.606], [-0.857, 7.422, 15.606], [2.142, 9.648, 15.606], [5.142, 11.875, 15.606], [2.571, 5.937, 15.606], [5.57, 8.164, 15.606], [8.57, 10.39, 15.606], [8.998, 6.68, 15.606], [0.857, 1.979, 12.712], [-6.856, 12.369, 12.712], [4.285, 0.495, 12.712], [7.284, 2.721, 12.712], [-3.428, 10.885, 12.712], [-0.428, 13.112, 12.712], [10.712, 1.237, 12.712], [-2.999, 7.174, 12.712], [0.0, 9.401, 12.712], [2.999, 11.627, 12.712], [5.999, 13.854, 12.712], [13.712, 3.463, 12.712], [0.428, 5.69, 12.712], [3.428, 7.916, 12.712], [6.427, 10.143, 12.712], [3.856, 4.206, 12.712], [6.856, 6.432, 12.712], [9.855, 8.658, 12.712], [10.284, 4.948, 12.712], [-1.714, 5.442, 11.401], [14.997, 1.732, 11.401], [1.714, 3.958, 11.401], [4.713, 6.185, 11.401], [2.142, 0.247, 11.401], [5.142, 2.474, 11.401], [8.141, 4.7, 11.401], [-5.57, 10.638, 11.401], [-2.571, 12.864, 11.401], [8.57, 0.99, 11.401], [11.569, 3.216, 11.401], [11.141, 6.927, 11.401], [-2.142, 9.153, 11.401], [0.857, 11.38, 11.401], [3.856, 13.606, 11.401], [1.286, 7.669, 11.401], [4.285, 9.896, 11.401], [7.284, 12.122, 11.401], [7.713, 8.411, 11.401], [-0.428, 3.711, 8.317], [16.282, 0.0, 8.317], [2.999, 2.226, 8.317], [5.999, 4.453, 8.317], [-4.713, 12.617, 8.317], [6.427, 0.742, 8.317], [9.427, 2.969, 8.317], [-4.285, 8.906, 8.317], [-1.286, 11.132, 8.317], [1.714, 13.359, 8.317], [12.855, 1.484, 8.317], [12.426, 5.195, 8.317], [-0.857, 7.422, 8.317], [2.142, 9.648, 8.317], [5.142, 11.875, 8.317], [2.571, 5.937, 8.317], [5.57, 8.164, 8.317], [8.57, 10.39, 8.317], [8.998, 6.68, 8.317], [-2.999, 7.174, 7.0], [13.712, 3.463, 7.0], [0.428, 5.69, 7.0], [3.428, 7.916, 7.0], [0.857, 1.979, 7.0], [3.856, 4.206, 7.0], [6.856, 6.432, 7.0], [-6.856, 12.369, 7.0], [4.285, 0.495, 7.0], [7.284, 2.721, 7.0], [10.284, 4.948, 7.0], [9.855, 8.658, 7.0], [-3.428, 10.885, 7.0], [-0.428, 13.112, 7.0], [10.712, 1.237, 7.0], [0.0, 9.401, 7.0], [2.999, 11.627, 7.0], [5.999, 13.854, 7.0], [6.427, 10.143, 7.0]]}, "structure_after_dft": {"cell_A": [[16.283, 0.0, 0.0], [-8.141, 14.101, 0.0], [0.0, 0.0, 33.197]], "symbols": ["Sb", "Sb", "Sb", "Sb", "Sb", "Sb", "Sb", "Sb", "Sb", "Sb", "Sb", "Sb", "Sb", "Sb", "Sb", "Sb", "Sb", "Sb", "Sb", "Sb", "Sb", "Sb", "Sb", "Sb", "Sb", "Sb", "Sb", "Sb", "Sb", "Sb", "Sb", "Sb", "As", "As", "As", "As", "As", "As", "As", "As", "As", "As", "As", "As", "As", "As", "As", "As", "As", "As", "As", "As", "As", "As", "As", "As", "As", "As", "As", "As", "As", "As", "As", "As", "As", "As", "As", "As", "As", "As", "As", "As", "As", "As", "As", "As", "As", "As", "As", "As", "As", "As", "As", "As", "As", "As", "As", "As", "As", "As", "As", "As", "As", "As", "As", "As", "As", "As", "As", "As", "As", "As", "As", "As", "As", "As", "As", "As", "As", "As", "As", "As", "As", "As", "As", "As", "As", "As", "As", "As", "As", "As", "As", "As", "As", "As", "As", "As", "As", "As", "As", "As", "As", "As", "As", "As", "As", "As", "As", "As", "As", "As", "As", "As", "As", "As", "As", "As", "As", "As", "As", "As", "As", "As", "As", "As", "As", "As", "As", "As", "As", "As", "As", "As", "As", "As", "As", "As", "As", "As", "As", "As", "As", "As", "As", "As", "As", "As", "As", "As", "As", "As", "As", "As"], "positions_A": [[3.95, 10.316, 23.748], [5.909, 11.471, 25.477], [1.924, 13.848, 23.876], [3.97, 15.032, 25.473], [-0.202, 17.341, 23.78], [1.892, 18.498, 25.348], [-2.144, 20.803, 23.773], [-0.142, 22.0, 25.43], [7.953, 10.292, 23.874], [10.042, 11.488, 25.417], [5.97, 13.811, 23.836], [8.023, 14.929, 25.481], [3.941, 17.312, 23.75], [5.94, 18.505, 25.409], [1.94, 20.904, 23.806], [3.939, 22.054, 25.486], [12.099, 10.289, 23.838], [14.123, 11.451, 25.485], [10.005, 13.812, 23.752], [12.067, 14.995, 25.336], [8.017, 17.283, 23.87], [10.067, 18.529, 25.419], [5.954, 20.886, 23.831], [7.985, 22.029, 25.486], [16.131, 10.26, 23.836], [18.2, 11.439, 25.416], [14.128, 13.75, 23.796], [16.11, 15.004, 25.43], [12.113, 17.392, 23.775], [14.109, 18.514, 25.479], [9.97, 20.878, 23.791], [12.081, 22.037, 25.33], [-4.708, 12.604, 20.406], [-4.29, 8.877, 20.377], [-1.306, 11.149, 20.379], [1.698, 13.337, 20.341], [-0.833, 7.432, 20.381], [2.126, 9.649, 20.408], [5.157, 11.884, 20.39], [-0.436, 3.737, 20.342], [2.586, 5.899, 20.367], [5.577, 8.182, 20.389], [8.598, 10.389, 20.341], [-0.019, 0.01, 20.386], [2.979, 2.219, 20.383], [5.998, 4.451, 20.389], [8.958, 6.689, 20.365], [6.453, 0.772, 20.368], [9.439, 2.956, 20.391], [12.433, 5.206, 20.412], [12.858, 1.463, 20.392], [0.842, 1.978, 19.068], [-6.841, 12.395, 19.082], [4.288, 0.488, 19.105], [7.304, 2.746, 19.07], [-3.444, 10.872, 19.086], [-0.45, 13.116, 19.047], [10.72, 1.228, 19.076], [-2.981, 7.163, 19.087], [-0.004, 9.42, 19.085], [3.013, 11.602, 19.083], [5.997, 13.852, 19.068], [13.684, 3.464, 19.088], [0.444, 5.709, 19.048], [3.423, 7.918, 19.11], [6.433, 10.154, 19.074], [3.868, 4.175, 19.067], [6.822, 6.436, 19.068], [9.862, 8.639, 19.044], [10.288, 4.952, 19.11], [2.142, 0.247, 16.729], [-5.57, 10.638, 16.729], [-2.571, 12.864, 16.729], [8.57, 0.99, 16.729], [-2.142, 9.153, 16.729], [0.857, 11.38, 16.729], [3.856, 13.606, 16.729], [-1.714, 5.442, 16.729], [1.286, 7.669, 16.729], [4.285, 9.896, 16.729], [7.284, 12.122, 16.729], [14.997, 1.732, 16.729], [1.714, 3.958, 16.729], [4.713, 6.185, 16.729], [7.713, 8.411, 16.729], [5.142, 2.474, 16.729], [8.141, 4.7, 16.729], [11.141, 6.927, 16.729], [11.569, 3.216, 16.729], [-0.428, 3.711, 15.446], [16.282, 0.0, 15.446], [2.999, 2.226, 15.446], [5.999, 4.453, 15.446], [-4.713, 12.617, 15.446], [6.427, 0.742, 15.446], [9.427, 2.969, 15.446], [-4.285, 8.906, 15.446], [-1.286, 11.132, 15.446], [1.714, 13.359, 15.446], [12.855, 1.484, 15.446], [12.426, 5.195, 15.446], [-0.857, 7.422, 15.446], [2.142, 9.648, 15.446], [5.142, 11.875, 15.446], [2.571, 5.937, 15.446], [5.57, 8.164, 15.446], [8.57, 10.39, 15.446], [8.998, 6.68, 15.446], [0.857, 1.979, 13.056], [-6.856, 12.369, 13.056], [4.285, 0.495, 13.056], [7.284, 2.721, 13.056], [-3.428, 10.885, 13.056], [-0.428, 13.112, 13.056], [10.712, 1.237, 13.056], [-2.999, 7.174, 13.056], [0.0, 9.401, 13.056], [2.999, 11.627, 13.056], [5.999, 13.854, 13.056], [13.712, 3.463, 13.056], [0.428, 5.69, 13.056], [3.428, 7.916, 13.056], [6.427, 10.143, 13.056], [3.856, 4.206, 13.056], [6.856, 6.432, 13.056], [9.855, 8.658, 13.056], [10.284, 4.948, 13.056], [-1.714, 5.442, 11.771], [14.997, 1.732, 11.771], [1.714, 3.958, 11.771], [4.713, 6.185, 11.771], [2.142, 0.247, 11.771], [5.142, 2.474, 11.771], [8.141, 4.7, 11.771], [-5.57, 10.638, 11.771], [-2.571, 12.864, 11.771], [8.57, 0.99, 11.771], [11.569, 3.216, 11.771], [11.141, 6.927, 11.771], [-2.142, 9.153, 11.771], [0.857, 11.38, 11.771], [3.856, 13.606, 11.771], [1.286, 7.669, 11.771], [4.285, 9.896, 11.771], [7.284, 12.122, 11.771], [7.713, 8.411, 11.771], [-0.428, 3.711, 9.408], [16.282, 0.0, 9.408], [2.999, 2.226, 9.408], [5.999, 4.453, 9.408], [-4.713, 12.617, 9.408], [6.427, 0.742, 9.408], [9.427, 2.969, 9.408], [-4.285, 8.906, 9.408], [-1.286, 11.132, 9.408], [1.714, 13.359, 9.408], [12.855, 1.484, 9.408], [12.426, 5.195, 9.408], [-0.857, 7.422, 9.408], [2.142, 9.648, 9.408], [5.142, 11.875, 9.408], [2.571, 5.937, 9.408], [5.57, 8.164, 9.408], [8.57, 10.39, 9.408], [8.998, 6.68, 9.408], [-2.999, 7.174, 8.106], [13.712, 3.463, 8.106], [0.428, 5.69, 8.106], [3.428, 7.916, 8.106], [0.857, 1.979, 8.106], [3.856, 4.206, 8.106], [6.856, 6.432, 8.106], [-6.856, 12.369, 8.106], [4.285, 0.495, 8.106], [7.284, 2.721, 8.106], [10.284, 4.948, 8.106], [9.855, 8.658, 8.106], [-3.428, 10.885, 8.106], [-0.428, 13.112, 8.106], [10.712, 1.237, 8.106], [0.0, 9.401, 8.106], [2.999, 11.627, 8.106], [5.999, 13.854, 8.106], [6.427, 10.143, 8.106]]}}], "run_times": ["starting structure from the learned potential PET-MAD, 2 runs (146 to 184 atoms): 85 to 108 s each on 16 vCPUs (AMD EPYC).", "r²SCAN+rVV10 relaxation in our DFT code, 3 runs (146 to 184 atoms): 3,751 to 6,179 s each on 60 vCPUs (AMD EPYC, Intel Xeon).", "r²SCAN+rVV10 single point in our DFT code, 2 runs (146 to 184 atoms): 242 to 300 s each on 60 vCPUs (AMD EPYC, Intel Xeon).", "r²SCAN+rVV10 single points on the whole and its two parts in our DFT code, 2 runs (146 to 184 atoms): 433 to 579 s each on 60 vCPUs (Intel Xeon)."]}